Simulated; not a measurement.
{"formula": "CaNiNpO6", "space_group": "C2/c", "property": "relaxed structure and formation energy", "method": {"name": "r²SCAN+U (U = 2.4 eV on Ni and 1 eV on Np)", "program": "dft", "known_error": "On 18 oxides and halides of Np and Pu in our tests, each left out of the fit of its elements' energies, it missed measured formation enthalpies by 0.04 eV per atom on average, but, partly against estimated enthalpies, it put some halides 0.05 to 0.27 too low."}, "notes": ["A learned potential took the relaxation's first steps, and DFT finished it. No distortion of lower symmetry was looked for, except any that an order of spins or orbitals brings, so the crystal may be unstable against one.", "The values with spin–orbit coupling rest on a further run, with no atom moved and the spins started along c. All the others leave it out.", "The hull is built from a list of measured and predicted phases of these elements, in the same method. Most of those were relaxed by a learned potential and then loosely by DFT, which in a few left the potential's cell as it was.", "The energies of the metals with a U, and of O₂, F₂ and Cl₂, each have a shift that is fitted to measured formation enthalpies.", "A label such as O1 counts that element's sites, in the structure's order.", "The formation energy is relative to fcc Ca, Ni's fitted energy, Np's fitted energy and O₂'s fitted energy.", "Our list of phases has no other structure of this formula, so none was compared.", "Neptunium has no stable isotope, so this crystal is radioactive.", "Its gap is called direct or indirect in the zone of the magnetic cell, which is twice as large as the crystal's primitive cell and folds its bands.", "The formation energy isn't corrected for spin–orbit coupling.", "In our tests on oxides, the gap in r²SCAN with a U missed measured ones by 0.5 eV on average, and was about as often too wide as too narrow.", "With spin–orbit coupling a gap in r²SCAN+U is usually too narrow, so it needn't be nearer the real one than the gap without.", "r²SCAN+U can choose the wrong magnetic order, or give one to a crystal that really has none."], "caution": "Some of these results are doubtful; see the notes after them.", "values": {"formation_energy_eV_per_atom": -2.27, "energy_above_hull_meV_per_atom": 136, "band_gap_eV": 1.04, "gap_is_direct": false, "least_direct_gap_eV": 1.1, "density_g_per_cm3": 6.05, "volume_Å3_per_atom": 13.17, "magnetic_order": "antiferromagnetic", "kind_of_order_is_decided_in_this_method": true, "net_moment_μB_per_formula_unit": 0.0, "band_gap_with_spin_orbit_eV": 0.91, "dimensions_of_bonding": 3, "is_polar": false, "nearest_neighbours_Å": {"Ni–O": 1.88, "Np–O": 1.95, "Ca–O": 2.35}, "neighbours": {"Ca": "6 O (2 at 2.35, 2 at 2.36 and 2 at 2.39 Å) [CaO₆ octahedron, angles 85 to 95°]", "Ni": "6 O (2 at 1.88, 2 at 1.91 and 2 at 2.13 Å) [NiO₆ octahedron, uneven bonds, angles 83 to 94°]", "Np": "6 O (2 at 1.95, 2 at 2.01 and 2 at 2.08 Å) [NpO₆ octahedron, angles 79 to 94°]", "O1": "1 Ni at 1.91 Å, 1 Np at 2.01 Å and 1 Ca at 2.39 Å", "O2": "1 Ni at 1.88 Å, 1 Np at 2.08 Å and 1 Ca at 2.35 Å", "O3": "1 Np at 1.95 Å, 1 Ni at 2.13 Å and 1 Ca at 2.36 Å"}, "shortest_distances_of_other_pairs_Å": {"Ni–Np": 2.96, "Ca–Ni": 3.81, "Ca–Np": 3.88}, "lowest_mixture_of_other_formulas": [{"formula": "CaNpO4", "space_group": "P2_1/c", "share_of_atoms": 0.667, "formation_energy_eV_per_atom": -3.193, "structure_is_from": "Alexandria"}, {"formula": "Ni7O8", "space_group": "Fm-3m", "share_of_atoms": 0.238, "formation_energy_eV_per_atom": -1.166, "structure_is_from": "our own calculations"}, {"formula": "O2", "share_of_atoms": 0.095}], "energy_above_that_mixture_meV_per_atom": 136}, "structure": {"cell": {"a": 5.329, "b": 8.784, "c": 10.132, "beta": 91.93}, "sites": [["Ca", "4a", 0, 0, 0], ["Ni", "4e", 0, 0.3247, 0.25], ["Np", "4e", 0, 0.6617, 0.25], ["O", "8f", 0.1337, 0.4856, 0.3575], ["O", "8f", 0.1692, 0.1762, 0.3523], ["O", "8f", 0.1695, 0.1864, 0.8615]], "relaxed_in": "r²SCAN+U (U = 2.4 eV on Ni and 1 eV on Np)", "before_relaxation": {"source": "a calculated one from the Alexandria database", "space_group": "P-31c", "cell": {"a": 5.261, "c": 10.239}, "sites": [["Ca", "2b", 0, 0, 0], ["Ni", "2c", "1/3", "2/3", 0.25], ["Np", "2d", "2/3", "1/3", 0.25], ["O", "12i", 0.0015, 0.361, 0.6417]]}}, "notes_on_the_results": {"notes": ["The crystal's relaxation began in space group P-31c with 18 atoms in the primitive cell, and didn't keep that symmetry.", "Through its 6 O, Ca shares corners with 6 Ni and 6 Np. Through its 6 O, Ni shares edges with 3 Np, and corners with 6 Ca. Through its 6 O, Np shares edges with 3 Ni, and corners with 6 Ca.", "Against the structure on which the magnetic orders were first compared, the lowest one's relaxation strains the crystal by up to 3.4% and shifts atoms by up to 0.11 Å.", "Occupations of the d and f shells' natural orbitals, out of 1 for each spin, with U = 2.4 eV on Ni and 1 eV on Np: Ni, majority 0.99 × 4, 0.61 and minority 0.99 × 3, 0.37, 0.23; Np, majority 0.43, 0.42, 0.35, 0.21, 0.20, 0.19, 0.02 and minority 0.42 × 2, 0.35, 0.21, 0.19, 0.18, 0.02.", "The electrons with a U may settle in several states, and this is the lowest that a search found in this cell.", "Its band edges weren't searched for again with spin–orbit coupling, so its gap with that may be too wide."]}, "run_times": {"relaxation_and_ground_state": ["The learned potential PET-OMat, first guess at the structure, which DFT may not use (18 atoms): 10 s on 4 vCPUs (Intel Xeon).", "r²SCAN+U single point, 19 runs (18 atoms): from 26 s (108 k-points, light settings) to 4.2 min (48 k-points, spin-polarised) on 4 vCPUs (Intel Xeon), summing to 34 min.", "r²SCAN+U single point, 35 runs (spin-polarised): from 16 s (18 atoms, 75 k-points, light settings) to 4.8 min (36 atoms, 96 k-points) on 16 vCPUs, summing to 41 min.", "r²SCAN+U search for the lowest filling of the orbitals, 3 runs (18 atoms, 12 k-points, spin-polarised, light settings): 29 s to 7.0 min each on 4 vCPUs (Intel Xeon), summing to 11 min.", "r²SCAN+U search for the lowest filling of the orbitals (36 atoms, 12 k-points, spin-polarised, light settings): 18 s on 16 vCPUs (Intel Xeon).", "r²SCAN+U relaxation, 7 runs (spin-polarised): from 94 s (18 atoms, 196 k-points, 5 steps) to 33 min (36 atoms, 96 k-points, 14 steps) on 16 vCPUs (Intel Xeon), summing to 81 min.", "r²SCAN+U single point with band energies, 3 runs (36 atoms, spin-polarised): from 38 s (16 k-points, bands at 13 k-points) to 3.0 min (96 k-points, bands at 70 k-points) on 16 vCPUs, summing to 4.8 min.", "r²SCAN+U+SOC single point with band energies (36 atoms, 16 k-points, bands at 13 k-points): 12 min on 16 vCPUs (Intel Xeon).", "Together these used 40 vCPU-hours."]}}